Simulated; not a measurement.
{"formula": "Sc2S3", "space_group": "P-1", "property": "Seebeck coefficient against doping and temperature", "of": {"carriers": "holes"}, "method": {"name": "Boltzmann equation at a constant relaxation time, on HSE06's bands with spin–orbit coupling, as our own script fitted them to its levels and r²SCAN's", "program": "The DFT code and BoltzTraP2 26.3.1", "known_error": "In our only tests with gaps over 1 eV in r²SCAN, on three oxides and TiCoSb, whose gaps reach 2.2 eV, it fell short of all 14 measured coefficients, typically by a third. Our checks add no k-points between the lines that a note describes, so a value can occasionally be off by several times what they show, above all where many bands cross near an edge, as in a supercell."}, "notes": ["Each mass is that of one parabolic band with as many holes and the same conductivity or Seebeck coefficient.", "The values without an axis are for grains of all orientations side by side. In so low a symmetry the axes are the conductivity's principal ones, which are found anew at each doping and temperature.", "While one sign of carrier conducts, the coefficient depends on how the relaxation time changes with energy, and not on its length. The second set of values has scattering in proportion to the density of states, which in doped crystals missed measurements by more, nearly always falling short, and sometimes had the wrong sign.", "The highest power factor is sought among the dopings of 10¹⁷ to 10²¹ per cm³ that give the coefficient the carriers' own sign, and leave the Fermi level within 0.5 eV of the gap.", "Doping only moves the Fermi level in the static crystal's bands, which is crude at 10²¹ per cm³. Phonon drag and polarons are left out, and whether the crystal can be so doped or so heated isn't calculated.", "The remaining notes are on the crystal's structure and ground state.", "The gap in r²SCAN is typically 20 to 30% too narrow, by our tests."], "caution": "The crystal's structure or ground state is in some doubt; see the notes after the results.", "structure": {"cell": {"a": 6.41, "b": 6.409, "c": 12.266, "alpha": 79.98, "beta": 85.02, "gamma": 60.04}, "sites": [["Sc", "1a", 0, 0, 0], ["Sc", "1g", 0, 0.5, 0.5], ["Sc", "2i", 0.3324, 0.3327, 0], ["Sc", "2i", 0.3329, 0.8409, 0.4778], ["Sc", "2i", 0.3349, 0.7474, 0.7531], ["S", "2i", 0.0086, 0.7069, 0.8806], ["S", "2i", 0.0258, 0.1134, 0.6186], ["S", "2i", 0.3214, 0.4858, 0.6185], ["S", "2i", 0.3335, 0.0309, 0.8806], ["S", "2i", 0.343, 0.6171, 0.1213], ["S", "2i", 0.3467, 0.218, 0.3815]], "relaxed_in": "r²SCAN", "starting_structure": "a guess, made by putting other elements into another crystal's structure, and relaxing or resizing it with learned potentials"}, "values": {"net_doping_per_cm3": [1e+18, 1e+19, 1e+20, 1e+21], "seebeck_coefficient_microvolt_per_K": {"300 K": [494, 302, 140, 43], "600 K": [609, 412, 226, 84], "900 K": [673, 476, 283, 120]}, "seebeck_coefficient_with_scattering_by_density_of_states_microvolt_per_K": {"300 K": [403, 214, 79, 23], "600 K": [525, 330, 154, 41], "900 K": [594, 397, 209, 62]}, "seebeck_coefficient_by_axis_microvolt_per_K": {"best conducting": {"300 K": [492, 301, 140, 42], "600 K": [606, 409, 222, 82], "900 K": [669, 472, 279, 120]}, "second": {"300 K": [499, 307, 142, 40], "600 K": [610, 413, 226, 83], "900 K": [673, 475, 282, 120]}, "third": {"300 K": [481, 288, 130, 55], "600 K": [622, 426, 246, 91], "900 K": [694, 496, 304, 126]}}, "conductivity_over_relaxation_time_1e18_per_ohm_m_s": {"300 K": [0.037, 0.36, 3.3, 26], "600 K": [0.031, 0.31, 3.0, 25], "900 K": [0.028, 0.28, 2.7, 23]}, "conductivity_over_relaxation_time_by_axis_1e18_per_ohm_m_s": {"best conducting": {"300 K": [0.052, 0.51, 4.6, 33], "600 K": [0.043, 0.43, 4.1, 32], "900 K": [0.038, 0.38, 3.7, 31]}, "second": {"300 K": [0.048, 0.47, 4.4, 33], "600 K": [0.041, 0.41, 3.9, 32], "900 K": [0.037, 0.37, 3.6, 31]}, "third": {"300 K": [0.011, 0.11, 0.86, 10], "600 K": [0.0089, 0.089, 0.85, 9.4], "900 K": [0.0087, 0.087, 0.86, 8.7]}}, "fermi_level_below_the_valence_band_top_eV": {"300 K": [-0.08, -0.01, 0.07, 0.26], "600 K": [-0.23, -0.1, 0.03, 0.25], "900 K": [-0.4, -0.22, -0.03, 0.23]}, "conductivity_mass_in_electron_masses": {"300 K": [0.76, 0.78, 0.86, 1.1], "600 K": [0.91, 0.91, 0.95, 1.1], "900 K": [1.0, 1.0, 1.0, 1.2]}, "seebeck_mass_in_electron_masses": {"300 K": [1.0, 1.0, 1.2, 1.4], "600 K": [1.2, 1.2, 1.3, 1.5], "900 K": [1.3, 1.3, 1.4, 1.5]}, "highest_power_factor_over_relaxation_time_1e10_W_per_m_K2_s": {"300 K": 6.5, "600 K": 19, "900 K": 34}, "doping_at_that_power_factor_per_cm3": {"300 K": 1e+20, "600 K": 4e+20, "900 K": 8e+20}, "seebeck_coefficient_at_that_power_factor_microvolt_per_K": {"300 K": 124, "600 K": 128, "900 K": 136}, "gap_of_these_bands_eV": 2.19}, "ground_state": {"method": "r²SCAN", "program": "dft", "energy_above_hull_meV_per_atom": 12, "magnetic_order": "none"}, "notes_on_the_results": {"notes": ["The bands are r²SCAN's, corrected by a fit to HSE06's own levels at 37 k-points. Near the edges the fit misses a point that is left out of it by about 2 meV, on average.", "The bands have a gap of 2.19 eV, against a gap of 1.56 eV in r²SCAN with spin–orbit coupling.", "The sums count the calculated bands' states within 1.2 eV of the band edges, with BoltzTraP2's limit on the Fermi function's argument (fd._FD_XMAX) set to 60. For the second set, our script finds the mean squared velocity at each energy in bins of 0.005 meV, on up to eight randomly shifted k-meshes.", "BoltzTraP2 interpolated the bands from 1,120 k-points that symmetry leaves distinct, and misses further points near the edges by about 2 meV. The crystal's lattice planes lie up to 12.1 Å apart, so each k-point near a band edge was put on a line of 12 across the zone, at right angles to those planes. As a check, the sums were repeated with lines of half as many, and with a Fourier series that is smoother from one line to the next, each time with other random shifts. That changes the given tables of Seebeck coefficients and conductivities by 3% or less, with a coefficient's size taken as at least 86 μV/K and at most 500.", "The remaining notes are on the crystal's structure and ground state.", "The crystal lies 12 meV per atom above another structure of this formula, one from the Materials Project in space group Fddd."]}, "run_times": {"this_property": ["r²SCAN+SOC single point with band energies, 12 runs (20 atoms, 24 k-points): from 18 s (bands at 4 k-points) to 1.8 min (bands at 75 k-points) on 16 vCPUs (Intel Xeon), summing to 14 min.", "Gaussian-process model of a hybrid's correction to the bands, 3 runs: 3 to 4 s each on 4 vCPUs (AMD EPYC), summing to 10 s.", "HSE06+SOC single point with band energies, 3 runs (20 atoms, 12 k-points, light settings): from 94 s (bands at 9 k-points) to 3.2 min (bands at 12 k-points) on 32 vCPUs (Intel Xeon), summing to 7.4 min.", "r²SCAN+SOC single point with band energies, 7 runs (20 atoms, 24 k-points): from 62 s to 92 s (both of those: bands at 78 k-points) on 16 vCPUs (Intel Xeon), summing to 8.7 min.", "BoltzTraP2, band interpolation and Boltzmann transport, 3 runs (20 atoms, 12 bands): from 22 s (808 irreducible k-points) to 25 s (1,120 irreducible k-points) on 4 vCPUs (AMD EPYC), summing to 69 s.", "Together these used 10 vCPU-hours."]}}